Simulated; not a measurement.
{"formula": "C13H9BCl3N", "space_group": "P-1", "property": "band gap", "method": {"name": "HSE06, without phonons or spin–orbit coupling, but for the values that name the coupling", "program": "dft", "known_error": ""}, "notes": ["Coordinates of k are in the reciprocal axes of the conventional cell."], "values": {"band_gap_eV": 2.53, "gap_type": "direct", "valence_top_at": "zone-boundary point k = (0, 0, 0.5)", "conduction_bottom_at": "zone-boundary point k = (0, 0, 0.5)", "least_direct_gap_eV": 2.53, "band_gap_with_spin_orbit_eV": 2.53}, "structure": {"cell": {"a": 8.734, "b": 9.222, "c": 9.374, "alpha": 84.09, "beta": 63.9, "gamma": 62.96}, "sites": [["C", "2i", 0.0055, 0.1962, 0.003], ["C", "2i", 0.0063, 0.2488, 0.3883], ["C", "2i", 0.0344, 0.8097, 0.8364], ["C", "2i", 0.0674, 0.234, 0.2217], ["C", "2i", 0.1276, 0.2595, 0.9042], ["C", "2i", 0.1358, 0.792, 0.5113], ["C", "2i", 0.1537, 0.2838, 0.7447], ["C", "2i", 0.1774, 0.8541, 0.7298], ["C", "2i", 0.2249, 0.8487, 0.5701], ["C", "2i", 0.2257, 0.3035, 0.9666], ["C", "2i", 0.2624, 0.3583, 0.6534], ["C", "2i", 0.3284, 0.388, 0.8727], ["C", "2i", 0.3437, 0.4153, 0.7213], ["H", "2i", 0.0657, 0.2984, 0.4376], ["H", "2i", 0.0682, 0.8403, 0.0425], ["H", "2i", 0.0822, 0.2441, 0.6996], ["H", "2i", 0.1835, 0.7773, 0.3831], ["H", "2i", 0.2519, 0.887, 0.7774], ["H", "2i", 0.2829, 0.3774, 0.5317], ["H", "2i", 0.3345, 0.8817, 0.4881], ["H", "2i", 0.3893, 0.437, 0.921], ["H", "2i", 0.4189, 0.4848, 0.6536], ["B", "2i", 0.382, 0.2463, 0.1554], ["N", "2i", 0.2143, 0.2673, 0.1162], ["Cl", "2i", 0.3256, 0.4509, 0.2348], ["Cl", "2i", 0.3829, 0.842, 0.0277], ["Cl", "2i", 0.4195, 0.096, 0.2997]], "relaxed_in": "r²SCAN+rVV10", "starting_structure": "a measured one from the Crystallography Open Database"}, "ground_state": {"method": "r²SCAN+rVV10", "program": "dft", "energy_above_hull_meV_per_atom": 174, "band_gap_eV": 1.93, "magnetic_order": "none"}, "notes_on_the_results": {"notes": ["Spin–orbit coupling doesn't change the gap in r²SCAN on this structure, and so is taken not to change HSE06's."]}, "run_times": {"this_property": ["HSE06 single point with band energies (54 atoms, 12 k-points, bands at 6 k-points): 27 s on 32 vCPUs (Intel Xeon).", "r²SCAN single point, 2 runs (54 atoms): 6 s (3×3×3 k-mesh) and 15 s (80 k-points) on 16 vCPUs (AMD EPYC).", "r²SCAN single point with band energies, 2 runs (54 atoms, 3×3×3 k-mesh): 11 s (bands at 15 k-points) and 31 s (bands at 106 k-points) on 16 vCPUs.", "r²SCAN+SOC single point with band energies (54 atoms, 3×3×3 k-mesh, with a search for the band edges over many further k-points): 27 s on 16 vCPUs (AMD EPYC).", "Together these used 38 vCPU-minutes.", "Of these, the runs added for a study of the band edges with spin–orbit coupling (methods run: r²SCAN, r²SCAN+SOC) used 24 vCPU-minutes.", "A calculation may also rest on runs that weren't added for it."]}}